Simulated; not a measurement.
{"film": "amorphous InGaZnO₄ (cooled at 270 K/ps)", "defect": "one added H", "method": "Plane-wave PAW DFT in VASP 6.6.1, with the potentials In_d, Ga_d_GW, Zn, O and H, at 450 eV, in a periodic amorphous cell of about 72 metal atoms, made self-consistent at the one k-point (¼, ¼, ¼). Each run begins with a rough one in PBEsol, which in a charged cell gives a BRMIX warning, as it starts from neutral atoms. Every run is a single point at a structure that r²SCAN relaxed in our DFT code, in a cell that a learned potential had quenched. A defect's structure is a minimum from a search about one site. It needn't be the lowest there, nor its charge the stable one. The cell has one defect for about 100 O, and a uniform background cancels any charge. Its O are matched to the perfect film's by the least movement, which also names any vacant site, and a distance from the defect is from the nearest of that site and its H. r²SCAN and LAK are meta-GGAs, and HSE06 is a screened hybrid. A shift is a core electron's binding energy, as XPS sees it, less its element's mean in the perfect cell. An initial-state shift has no hole, and is that of the depth of r²SCAN's 1s level, for the metals too. A shift with the hole comes from the cost in total energy of taking an electron from one atom's O 1s, In 3d, Ga 2p or Zn 2p shell and out of the cell, while the valence electrons relax, without spin, and the atoms and the other core electrons are held. That cost less the 1s level's depth is set against its mean over eight O, or two atoms of that metal, drawn at random from the perfect cell, and the difference is added to the initial-state shift. A defect's cell is aligned with the perfect one on the levels of the half of the atoms that lie furthest from the defect. The atoms described are any hydroxyl's O, the nearest metal to any H on metal and, where electrons are trapped, the nearby metal or pair of metals whose spheres gain most s electrons in r²SCAN. Beside an H, those must also match the metals that hold the electrons in our DFT code. If that leaves no O or no metal, the most changed one is added, which is that within 4 Å whose 1s level the defect moves most, up or down. In, Ga and Zn count as bonded to O within 2.65, 2.35 and 2.5 Å, and to H within 2.45, 2.2 and 2.25, and H to O within 1.3.", "film's_making": "The film is modelled by 8 cubic, periodic and stoichiometric cells of 168 atoms, with no surface and no hydrogen of their own. A learned potential cooled each from a melt, at 270 K/ps from 1,900 to 700 K, at no pressure. r²SCAN relaxed the cells to zero pressure, though a cube keeps a shear stress of about 1 GPa, and aged them: it put a vacancy (neutral, and +2) or a proton at each O, or a hydride beside each metal atom, relaxed, undid that and relaxed again, and kept any form that was over 0.04 eV lower with no O–O or metal–metal bond. A wider search can still find lower ones. A sputtered or ALD film isn't made so, and its structure may differ.", "known_errors": "An initial-state shift can have the wrong sign beside a defect: in our first 450 or so defects, r²SCAN's hole added 0.4 to 1.0 eV at a hydroxyl, and took 0.3 to 1.0 eV from a metal with trapped electrons, 0.2 ± 0.1 from a hydride's metal and 0.1 ± 0.2 from an O beside a vacancy. Beside a charged defect that was alone, with no free carriers, the shifts would be roughly 0.2 eV higher for each positive charge and lower for each negative one, which can be 100% of them, and that isn't added. The few drawn atoms leave the zero of the shifts with a hole unsure by about 0.04 eV, or 8% of a shift of 0.5 eV. In five defects' cells, a cutoff of 600 eV or four k-points moved r²SCAN's shifts by at most 0.01 eV, or 2% of their mean size. Between gases, such shifts were within about 5% of those of PySCF with all electrons, though each metal had only two or three gases. No larger cell was tried, and no second code has repeated a film.", "lab_check": "Against hydroxyls' measured O 1s shifts in eight crystalline hydroxides and oxyhydroxides, r²SCAN's were 14% (0.16 eV) off on average, mostly too small, which passes our bar of 25%. LAK's and HSE06's were 12% off. In amorphous InGaZnO₄, ZnGa₂O₄ and ZnAl₂O₄, seven separations of O 1s from a metal's line, less the same in that metal's own oxide, were 92% (0.23 eV) off in r²SCAN, which misses that bar, though the sources themselves scatter by 0.1 to 0.3 eV. The shifts of metal–metal bonds in GaSe and InSe had the right sign and were 33% too small, but are too few for a test. No shift at a vacancy or a hydride was checked.", "series": "XPS shifts: added H atoms in amorphous InGaZnO₄ (cooled at 270 K/ps)", "cell": {"name": "cell 5, site 114", "atoms_with_no_defect": "In24 Ga24 Zn24 O96", "side_Å": 12.91, "film's_density_g/cm³": 5.75}, "charge": "+1", "hydrogen_is": "a hydroxyl", "atoms_within_4_Å_of_the_defect_or_described_below,_by_their_numbers_in_this_cell,_xyz_in_Å": "H 168: 0.00 0.00 0.00; O 125: -0.61 0.79 0.00; O 103: 1.20 -1.17 0.01; O 83: 0.72 0.57 -2.33; Ga 40: -2.45 0.45 0.32; Ga 32: -1.04 0.76 -2.27; Ga 43: 0.31 -2.60 -0.70; In 14: 0.04 2.32 1.55; Zn 56: 1.60 2.02 -1.10; O 100: 2.05 1.77 0.98; In 23: 2.11 -0.11 1.98; Zn 55: 2.17 -0.70 -1.84; O 161: -2.47 -0.24 -1.61; O 120: 0.37 0.70 3.07; O 113: -2.88 -1.06 1.18; O 152: -2.07 1.81 1.89; O 155: 3.16 0.88 -1.38; O 115: -0.09 -2.59 -2.50; O 163: 0.32 3.59 -0.16; O 114: -1.21 -3.48 -0.11; O 144: -1.86 2.44 -2.11", "about_this_form": ["The perfect film here is a lower form of the cell, to which the search for this defect led, though the drawn atoms are the first form's."], "atoms": [{"line": "O 1s of atom 125", "is": "a hydroxyl's O", "neighbours_(and_how_many_O_each_metal_has)": "Ga at 1.89 Å (5 O), In at 2.27 Å (6 O), Ga at 2.31 Å (5 O); H at 1.002 Å", "from_the_defect_Å": 1.0, "in_the_perfect_film": "Ga at 1.82 Å (5 O), Ga at 1.94 Å (5 O), In at 2.18 Å (6 O)", "moved_from_there_Å": 0.31, "initial-state_shift_in_r²SCAN_eV": 0.63, "of_which_the_change_from_the_perfect_film_eV": 1.22, "shift_with_the_hole_eV": {"r²SCAN": 1.25, "LAK": 1.38, "HSE06": 1.27}}, {"line": "Ga 2p of atom 40", "is": "the most changed metal within 4 Å", "neighbours": "O at 1.79, 1.89, 1.94, 2.06 and 2.11 Å; nearest metal Ga at 2.97 Å", "from_the_defect_Å": 2.51, "in_the_perfect_film": "O at 1.80, 1.82, 1.95, 2.04 and 2.24 Å; nearest metal Ga at 2.88 Å", "moved_from_there_Å": 0.18, "initial-state_shift_in_r²SCAN_eV": 0.29, "of_which_the_change_from_the_perfect_film_eV": 0.38, "shift_with_the_hole_eV": {"r²SCAN": 0.32, "LAK": 0.34, "HSE06": 0.34}}], "other_atoms_within_4_Å": {"columns": "the atom (and its neighbours), its distance from the defect in Å, its initial-state shift in r²SCAN, and the change in that from the perfect film, in eV", "rows": ["O 103 (In2GaZn) 1.67 -0.09 0.16", "O 83 (GaZn3) 2.50 -0.71 0.03", "Ga 32 (5 O) 2.61 -0.06 0.27", "Ga 43 (4 O) 2.71 -0.15 0.03", "In 14 (6 O) 2.79 -0.06 0.18", "Zn 56 (5 O) 2.80 -0.41 -0.03", "O 100 (In2Zn2) 2.89 -0.34 0.03", "In 23 (6 O) 2.89 0.00 0.06", "Zn 55 (5 O) 2.93 -0.15 0.02", "O 161 (InGa2, was InGa3) 2.96 0.04 0.07", "O 120 (In3Zn) 3.17 0.09 0.08", "O 113 (InGaZn) 3.29 -0.16 0.04", "O 152 (In3Ga) 3.34 0.36 0.12", "O 155 (Zn4) 3.56 -0.77 0.02", "O 115 (GaZn2) 3.60 0.09 0.07", "O 163 (InGaZn2) 3.61 0.34 0.25", "O 114 (GaZn3) 3.68 -0.07 0.09", "O 144 (Ga3) 3.73 0.86 0.46"]}, "initial-state_shifts_in_r²SCAN_of_the_cell's_95_O_other_than_a_hydroxyl's": {"mean_change_from_the_perfect_film_of_the_12_within_4_Å_eV": 0.12, "greatest_eV": {"here": 1.06, "at_the_same_sites_in_the_perfect_film": 0.81}, "number_over_+0.8_eV": {"here": 4, "at_the_same_sites_in_the_perfect_film": 1}}, "rough_addition_to_the_shifts_beside_the_defect_if_it_were_alone,_with_no_background_or_free_carriers,_as_a_point_charge_in_the_film's_calculated_static_permittivity_eV": 0.21, "mean_seconds_for_one_hole_on_16_vCPUs,_with_the_last_two_starting_from_r²SCAN's_orbitals": {"the start in PBEsol": 234, "r²SCAN": 347, "LAK": 387, "HSE06": 2379}, "run_times": ["r²SCAN ground state, with core levels and field gradients, in VASP, 2 runs (168 to 169 atoms): 639 to 847 s each on 16 vCPUs (AMD EPYC, Intel Xeon).", "single points with a core hole in r²SCAN, then LAK, then HSE06, in VASP, 2 runs (169 atoms): 3,199 to 3,497 s each on 16 vCPUs (Intel Xeon).", "LAK ground state, with core levels and field gradients, in VASP (169 atoms): 935 s on 16 vCPUs (AMD EPYC).", "HSE06 ground state, with core levels and field gradients, in VASP (169 atoms): 2,677 s on 16 vCPUs (Intel Xeon)."]}